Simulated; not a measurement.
{"formula": "TiO2", "space_group": "Pbcn", "property": "dielectric response", "method": {"name": "r²SCAN perturbation theory, at 0 K", "program": "dft", "known_error": "In our tests against measurements, in r²SCAN, electronic permittivities over 5, in transition metals' compounds, were typically 16% too high (12 crystals), and static ones over 40 were from 6 to 130% too high, the largest worst (8, mostly measured at room temperature)."}, "notes": ["The indices and the reflectance, at normal incidence, hold well below the gap and above the vibrations, and the polarisability is by Clausius and Mossotti's relation. A single permittivity is a mean over directions, and the single index and the reflectance follow from the mean electronic permittivity. The principal indices are listed lowest first, and the birefringence is their spread.", "Tensors have x along a and y in the plane of a and b, and a Born tensor is that of the atom at its site's listed position, with a row for each direction of the field.", "The listed frequencies are harmonic, at Γ and transverse, with each degenerate set given once. Stability away from Γ wasn't calculated.", "The remaining notes are on the crystal's structure and ground state.", "A real form can lie above another if it is made at high pressure or temperature. DFT can also misrank two forms, as r²SCAN puts rutile above anatase, and hcp Co above bcc.", "In a wide-gap oxide of Ti, V, Nb, Ta, Mo or W, the gap in r²SCAN is typically 0 to 15% below the measured edge of absorption, by our tests."], "structure": {"cell": {"a": 4.545, "b": 5.514, "c": 4.894}, "sites": [["Ti", "4c", 0, 0.1757, 0.25], ["O", "8d", 0.2289, 0.1182, 0.5809]], "relaxed_in": "r²SCAN", "starting_structure": "a measured one from the Crystallography Open Database"}, "values": {"static_permittivity": 64.8, "electronic_permittivity": 6.69, "ionic_permittivity": 58.1, "refractive_index": 2.59, "principal_refractive_indices": [2.438, 2.628, 2.689], "birefringence": 0.251, "reflectance_below_the_gap": 0.196, "electronic_polarisability_Å3_per_formula_unit": 4.79, "static_permittivity_tensor": [[87.5, 0, 0], [0, 30.5, 0], [0, 0, 76.5]], "electronic_permittivity_tensor": [[7.23, 0, 0], [0, 5.95, 0], [0, 0, 6.9]], "born_charges_e": [{"site": "Ti", "mean": 6.18, "tensor": [[6.68, 0, -0.33], [0, 5.38, 0], [-0.16, 0, 6.5]]}, {"site": "O", "mean": -3.09, "tensor": [[-3.34, -1.45, -1.53], [-1.21, -2.69, -0.09], [-1.35, -0.04, -3.25]]}], "infrared_active_frequencies_cm-1": [200, 201, 255, 296, 303, 354, 422, 436, 484, 550, 709], "permittivity_that_each_adds": [20.2, 21.5, 0.7, 0.01, 6.95, 5.11, 1.91, 1.14, 0.16, 0.34, 0.1], "other_optical_frequencies_cm-1": [147, 170, 177, 232, 295, 314, 320, 336, 346, 362, 396, 424, 429, 440, 452, 517, 529, 538, 569, 625, 633, 822], "highest_polar_longitudinal_frequency_cm-1": 850}, "measured": ["Measured on TiO2 (rutile, P42/mnm): electronic permittivity 7.3 (square of refractive index).", "Measured on TiO2 (rutile, P42/mnm): electronic permittivity 7 (single crystal, direction not clearly stated).", "Measured on TiO2 (rutile, P42/mnm): electronic permittivity 7.", "Measured on TiO2 (rutile, P42/mnm): highest zone-centre phonon 826 cm⁻¹ (single crystal, B2g mode).", "Measured on TiO2 (rutile, P42/mnm): highest zone-centre phonon 826 cm⁻¹ (Raman-active B2g mode).", "Measured on TiO2 (phase not stated): refractive index 2.71 (average index).", "Measured on TiO2 (phase not stated): refractive index 2.7.", "Measured on TiO2 (anatase, I41/amd): refractive index 2.52 (mean index).", "Measured on TiO2 (rutile, P42/mnm): size of the birefringence 0.287 (mean value).", "Measured on TiO2 (rutile, P42/mnm): size of the birefringence 0.287 (visible).", "Measured on TiO2 (phase not stated): static permittivity 90 (ceramic, at 1 MHz).", "Measured on TiO2 (rutile, P42/mnm): static permittivity 173 (single crystal, along the principal crystal axis)."], "ground_state": {"method": "r²SCAN", "program": "dft", "energy_above_hull_meV_per_atom": 8, "magnetic_order": "none"}, "notes_on_the_results": {"notes": ["Of the 58.1 that the ions add to the mean permittivity, 21.5 comes from the vibration at 201 cm⁻¹ (kinetic energy 64% O and 36% Ti), 20.2 from that at 200 cm⁻¹ (65% O and 35% Ti) and 6.95 from that at 303 cm⁻¹ (62% O and 38% Ti). The polar vibrations' mean frequency, weighted by what each adds and taken over inverse squares, is 221 cm⁻¹.", "The lowest optical vibration's kinetic energy is 96% Ti, and the highest one's 95% O.", "The structure's symmetry forbids piezoelectricity.", "The remaining notes are on the crystal's structure and ground state.", "The crystal lies 8 meV per atom above another structure of this formula, a measured one (COD 7206075) in space group I4_1/amd."]}, "run_times": {"this_property": ["r²SCAN DFPT Γ-point phonons, permittivity and Born charges with their ground state (12 atoms, 72 k-points, 288-point k-mesh for the field's response in a reduced basis): 3.2 min on 4 vCPUs (AMD EPYC 9R45)."]}}